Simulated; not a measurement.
{"formula": "Cs2VBr4F2", "space_group": "C2/m", "property": "refractive index and optical absorption", "method": {"name": "r²SCAN+U+rVV10 by independent particles, moved to HSE06's gap, without excitons, local fields, phonons or spin–orbit coupling", "program": "dft", "known_error": "We have no test on magnets, and in our tests on 54 other crystals with direct gaps over 1.2 eV, it missed the refractive index measured below the gap by 3% on average."}, "notes": ["In a magnet one shift for all transitions is crude, and those within an ion's own shell, which colour many such crystals, are missing.", "HSE06 can hold up moments and open a false gap in a compound that is really a metal, as many with one d electron or a mixed valence are.", "The onsets share the error of HSE06's gap. In our tests on 44 magnetic insulators of 3d metals, HSE06 missed the measured gap, mostly an edge of absorption, by 0.7 eV on average, and was usually too wide.", "The remaining notes are on the crystal's structure and ground state.", "In our tests on five chlorides and bromides, the gap in r²SCAN with a U was up to 1.5 eV too narrow. We have tested no fluoride, whose gap may be several eV too narrow.", "r²SCAN+U+rVV10 can choose the wrong magnetic order, or give one to a crystal that really has none.", "A U can give moments to a compound with one d electron that really has none, as it does the metal SrVO₃, and VO₂, whose ions really pair."], "caution": "The crystal's structure or ground state is in some doubt; see the notes after the results.", "values": {"refractive_index_at_long_wavelengths": 1.88, "electronic_permittivity": 3.52, "refractive_index_at_589_nm": 1.98, "refractive_index_at_589_nm_by_polarisation": {"at 50° from a": 1.82, "along b": 2.05, "at 37° from c": 2.07}, "birefringence_at_long_wavelengths": 0.178, "birefringence_at_589_nm": 0.258, "abbe_number": null, "onset_of_direct_absorption_at_1_per_μm_eV": 2.48, "onset_above_band_gap_eV": 0.06, "onset_of_direct_absorption_at_10_per_μm_eV": 4.2, "direct_absorption_at_589_nm_per_μm": 0, "efficiency_of_an_ideal_solar_cell_0.5_μm_thick_by_direct_absorption_percent": 12.6}, "structure": {"cell": {"a": 12.028, "b": 7.513, "c": 5.944, "beta": 102.71}, "sites": [["Cs", "4i", 0.3302, 0, 0.6609], ["V", "2a", 0, 0, 0], ["Br", "8j", 0.0945, 0.2384, 0.8101], ["F", "4i", 0.119, 0, 0.239]], "relaxed_in": "r²SCAN+U+rVV10 (U = 1 eV on V)", "starting_structure": "a calculated one from the Alexandria database"}, "ground_state": {"method": "r²SCAN+U+rVV10", "program": "dft", "energy_above_hull_meV_per_atom": 32, "magnetic_order": "antiferromagnetic", "kind_of_order_is_decided_in_this_method": false}, "notes_on_the_results": {"notes": ["Every transition is moved up by 1.05 eV, which makes the least direct gap 2.43 eV, as in HSE06. That is also its band gap, to within 0.02 eV.", "The transition across r²SCAN+U+rVV10's least direct gap is weak: its Kane energy 2|p|²/m is 0.02 eV, as a mean over polarisations. The first transition at that point whose mean Kane energy is 1 eV or more lies 2.86 eV higher.", "Some polarisation reaches 1 per μm at 2.44 eV, and at 2.72 eV all of them do, a spread of 0.28 eV. The first polarisation lies at 38° from c and the last at 45° from a, 87° apart.", "Up to 9 eV, the mean ε₂, smoothed by 0.1 eV, has 6 peaks, of which the lowest in energy and the most prominent are 1.0 at 2.9 eV, 2.9 at 4.5 eV, 3.2 at 5.7 eV and 2.0 at 6.7 eV.", "The mean index rises by 0.1810 from 656 to 486 nm, for an Abbe number of 5.4, which doesn't count, since the crystal absorbs at or near those wavelengths.", "Sunlight (AM1.5G) offers 7.3 mA/cm² above the band gap of 2.42 eV, of which a film 500 nm thick on a mirror, with no reflection at its front, absorbs 6.5. With only the radiative loss of a perfect absorber with that gap, a film's efficiency would be 12.6%.", "The remaining notes are on the crystal's structure and ground state.", "The magnetic order is undecided, since the lowest states are too close to rank with confidence."]}, "run_times": {"this_property": ["HSE06 single point with band energies (18 atoms, 18 k-points, bands at 8 k-points, spin-polarised): 42 s on 32 vCPUs (Intel Xeon).", "r²SCAN+U+rVV10 single point with independent-particle optics (18 atoms, 120 k-points, 176 bands, k·p interpolation between the k-points, spin-polarised): 5.1 min on 16 vCPUs (Intel Xeon).", "r²SCAN+U+rVV10 single point with independent-particle optics (18 atoms, 120 k-points, 1 k-point for the optics, 39 empty bands, spin-polarised): 56 s on 16 vCPUs (AMD EPYC).", "Together these used 2.0 vCPU-hours."]}}